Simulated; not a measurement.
{"formula": "GdHIF", "space_group": "R-3m", "property": "electric field gradients and quadrupole couplings", "method": {"name": "r²SCAN+rVV10", "program": "dft", "known_error": "In our tests on 74 crystals, none a known magnet or with a U, 83 quadrupole couplings lay typically 10% from the measured ones, but small ones can be far off, and in four salts with nearly degenerate d orbitals Fe's Mössbauer splittings were mostly 1.6 to 3 times too large."}, "notes": ["The gradients are for atoms at rest. Vzz is the tensor's principal value of largest size. A coupling is the size of eQVzz/h, for the isotope's tabulated quadrupole moment Q (Stone, IAEA, INDC(NDS)-0833, 2021).", "Spin–orbit coupling is left out, which can move the gradients at and beside Gd and I. In our tests it moved some heavy elements' by next to nothing, and Bi's in Bi₂Se₃ by over half.", "The gradient at Gd is less sure than the known error says: in our tests on three metals, Gd's was 0.4 to 1.6 times the measured one.", "The gradients are those of the magnetic state, whose order, uneven filling of the orbitals or slight distortion can give a site a gradient or an asymmetry that the structure's symmetry forbids. Where it makes a site's atoms differ, the largest is given. An NQR line leaves out the hyperfine field of that order, which would split it.", "Our tests had no ²H.", "The remaining notes are on the crystal's structure and ground state.", "The gap of a halide in r²SCAN+rVV10 is typically 25 to 35% too narrow, by our tests.", "With spin–orbit coupling a gap in r²SCAN+rVV10 is usually too narrow, so it needn't be nearer the real one than the gap without.", "r²SCAN+rVV10 can choose the wrong magnetic order, or give one to a crystal that really has none."], "caution": "The crystal's structure or ground state is in some doubt; see the notes after the results.", "structure": {"cell": {"a": 3.923, "c": 34.076}, "sites": [["Gd", "6c", 0, 0, 0.1165], ["H", "6c", 0, 0, 0.4509], ["I", "6c", 0, 0, 0.2815], ["F", "6c", 0, 0, 0.1854]], "relaxed_in": "r²SCAN+rVV10", "starting_structure": "a calculated one, made by putting other elements into a structure from the Materials Project or the Crystallography Open Database and relaxing it with the learned potential PET-OMat"}, "values": {"sites": {"Gd": {"Vzz_1e21_V_per_m2": 2.55, "asymmetry": 0.01, "isotope": "155Gd", "quadrupole_coupling_size_MHz": 78.2, "highest_NQR_line_MHz": 39.1}, "H": {"Vzz_1e21_V_per_m2": -0.45, "asymmetry": 0.0, "isotope": "2H", "quadrupole_coupling_size_MHz": 0.031, "highest_NQR_line_MHz": 0.023}, "I": {"Vzz_1e21_V_per_m2": 6.36, "asymmetry": 0.01, "Vzz_axis": "along c (towards a neighbouring F)", "isotope": "127I", "quadrupole_coupling_size_MHz": 106, "highest_NQR_line_MHz": 31.7}, "F": {"Vzz_1e21_V_per_m2": 1.34, "asymmetry": 0.0}}}, "ground_state": {"method": "r²SCAN+rVV10", "program": "dft", "energy_above_hull_meV_per_atom": 41, "magnetic_order": "antiferromagnetic"}, "notes_on_the_results": {"notes": ["By Löwdin's projections, I's p orbital along the axis of Vzz holds 1.73 electrons, and the two across it 1.75 each on average. These counts move charge from anions to cations, so they compare only between sites with like neighbours, and to about 0.03 electron. In our tests an imbalance of under 0.2 electron followed the gradient poorly.", "The remaining notes are on the crystal's structure and ground state.", "The ground state's band edges weren't searched for again with spin–orbit coupling, so its gap with that may be too wide."]}, "run_times": {"this_property": ["r²SCAN+rVV10 single point with electric field gradients (32 atoms, 128 k-points, spin-polarised): 56 s on 16 vCPUs (AMD EPYC).", "r²SCAN+rVV10 single point (32 atoms, 128 k-points, spin-polarised): 1.7 min on 16 vCPUs (AMD EPYC).", "Together these used 43 vCPU-minutes."]}}